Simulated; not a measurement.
{"formula": "Cs3Ag2NpBr9", "space_group": "P-3m1", "property": "electric field gradients and quadrupole couplings", "method": {"name": "r²SCAN+U (U = 1 eV on Np)", "program": "dft", "known_error": "In our tests on 74 crystals, none a known magnet or with a U, 83 quadrupole couplings lay typically 10% from the measured ones, but small ones can be far off, and in four salts with nearly degenerate d orbitals Fe's Mössbauer splittings were mostly 1.6 to 3 times too large."}, "notes": ["The gradients are for atoms at rest. Vzz is the tensor's principal value of largest size. A coupling is the size of eQVzz/h, for the isotope's tabulated quadrupole moment Q (Stone, IAEA, INDC(NDS)-0833, 2021). A site's number counts its element's sites in the structure's order.", "Spin–orbit coupling is left out, which can move the gradients at and beside Np. In our tests it moved some heavy elements' by next to nothing, and Bi's in Bi₂Se₃ by over half.", "The gradients are those of the magnetic state, whose order, uneven filling of the orbitals or slight distortion can give a site a gradient or an asymmetry that the structure's symmetry forbids. Where it makes a site's atoms differ, the largest is given. An NQR line leaves out the hyperfine field of that order, which would split it.", "The remaining notes are on the crystal's structure and ground state.", "The ground state's moments on neptunium are the spins alone, without the orbital moments that spin–orbit coupling brings. The real moments on neptunium, and their order, may be quite different, or they may vanish.", "With spin–orbit coupling a gap in r²SCAN+U is usually too narrow, so it needn't be nearer the real one than the gap without.", "r²SCAN+U can choose the wrong magnetic order, or give one to a crystal that really has none."], "caution": "The crystal's structure or ground state is in some doubt; see the notes after the results.", "structure": {"cell": {"a": 7.98, "c": 9.837}, "sites": [["Cs", "1a", 0, 0, 0], ["Cs", "2d", "1/3", "2/3", 0.2929], ["Ag", "2d", "1/3", "2/3", 0.8539], ["Np", "1b", 0, 0, 0.5], ["Br", "3e", 0.5, 0, 0], ["Br", "6i", 0.1649, 0.8351, 0.6617]], "relaxed_in": "r²SCAN+U (U = 1 eV on Np)", "starting_structure": "a calculated one from the Alexandria database"}, "values": {"sites": {"Cs1": {"Vzz_1e21_V_per_m2": 3.68, "asymmetry": 0.0, "isotope": "133Cs", "quadrupole_coupling_size_MHz": 0.305, "highest_NQR_line_MHz": 0.065}, "Cs2": {"Vzz_1e21_V_per_m2": -1.85, "asymmetry": 0.0, "isotope": "133Cs", "quadrupole_coupling_size_MHz": 0.153, "highest_NQR_line_MHz": 0.033}, "Ag": {"Vzz_1e21_V_per_m2": 2.67, "asymmetry": 0.03}, "Np": {"Vzz_1e21_V_per_m2": null}, "Br1": {"Vzz_1e21_V_per_m2": 21.5, "asymmetry": 0.03, "Vzz_axis": "towards a neighbouring Ag", "isotope": "79Br", "quadrupole_coupling_size_MHz": 161, "highest_NQR_line_MHz": 80.3}, "Br2": {"Vzz_1e21_V_per_m2": 14.6, "asymmetry": 0.02, "Vzz_axis": "along its bonds to Ag and Np", "isotope": "79Br", "quadrupole_coupling_size_MHz": 109, "highest_NQR_line_MHz": 54.5}}}, "ground_state": {"method": "r²SCAN+U", "program": "dft", "energy_above_hull_meV_per_atom": 25, "magnetic_order": "antiferromagnetic"}, "notes_on_the_results": {"notes": ["In 10²¹ V/m², Vzz comes out as +2.09 (asymmetry 0.09) at Np. That isn't given as a value, since the f shell may be partly filled, and this calculation can't be relied on for which of its orbitals are filled.", "By Löwdin's projections, Br1's p orbital along the axis of Vzz holds 1.77 electrons, and the two across it 1.88 each on average; Br2's p orbital along the axis of Vzz holds 1.69 electrons, and the two across it 1.83 each on average. These counts move charge from anions to cations, so they compare only between sites with like neighbours, and to about 0.03 electron. In our tests an imbalance of under 0.2 electron followed the gradient poorly.", "The remaining notes are on the crystal's structure and ground state.", "The electrons with a U may settle in several states, and this is the lowest that a search found in this cell.", "The ground state's band edges weren't searched for again with spin–orbit coupling, so its gap with that may be too wide."]}, "run_times": {"this_property": ["r²SCAN+U single point with electric field gradients (30 atoms, 72 k-points, spin-polarised): 2.3 min on 16 vCPUs (Intel Xeon).", "r²SCAN+U single point (30 atoms, 72 k-points, spin-polarised): 3.2 min on 16 vCPUs (Intel Xeon).", "Together these used 88 vCPU-minutes."]}}